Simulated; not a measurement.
{"formula": "Ir2In3", "space_group": "P-3m1", "property": "plasma frequency and Fermi velocity", "method": {"name": "r²SCAN", "program": "The DFT code and BoltzTraP2 26.3.1", "known_error": "In our tests on 28 metals, its plasma frequencies missed the measured ones by 13% in the median and were mostly too high, most of all in the magnets Fe and FeSn, at 1.7 and 2.6 times the measured."}, "notes": ["BoltzTraP2 interpolated the bands from 231 irreducible k-points. The sums over the Fermi surface are at 300 K, without spin–orbit coupling. The plasma frequency is Drude's, unscreened. All electrons are taken to have one mean free path λ, which isn't calculated. Correlations that make electrons heavier are left out."], "structure": {"cell": {"a": 4.509, "c": 5.517}, "sites": [["Ir", "2d", "1/3", "2/3", 0.1497], ["In", "1a", 0, 0, 0], ["In", "2d", "1/3", "2/3", 0.6435]], "relaxed_in": "r²SCAN", "starting_structure": "a calculated one from the Alexandria database"}, "values": {"plasma_frequency_eV": 5.38, "rms_fermi_velocity_1e5_m_per_s": 5.87, "resistivity_times_mean_free_path_1e-16_ohm_m2": 10.8, "lowest_plasma_frequency_eV": 4.14, "highest_plasma_frequency_eV": 5.9, "resistivity_times_mean_free_path_along_best_axis_1e-16_ohm_m2": 9.1, "resistivity_times_mean_free_path_along_worst_axis_1e-16_ohm_m2": 17.5}, "ground_state": {"method": "r²SCAN", "program": "dft", "energy_above_hull_meV_per_atom": 24, "magnetic_order": "none"}, "notes_on_the_results": {"notes": ["The plasma frequency is 5.90 eV in the ab plane and 4.14 along c, with a root mean square of 5.38.", "The resistivity times λ is 9.10 × 10⁻¹⁶ Ω m² in the ab plane and 17.5 along c, with a harmonic mean of 10.8."]}, "run_times": {"this_property": ["r²SCAN single point with band energies, 3 runs (5 atoms, 525 k-points): from 11 s (bands at 102 k-points) to 16 s (bands at 320 k-points) on 4 vCPUs (AMD EPYC), summing to 41 s.", "BoltzTraP2, band interpolation and Boltzmann transport, 2 runs (5 atoms, 3 bands): 6 s (102 irreducible k-points) and 6 s (231 irreducible k-points) on 4 vCPUs (Intel Xeon).", "Together these used 3.5 vCPU-minutes."]}}